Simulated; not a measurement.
{"formula": "Ba2Ta3WO12", "space_group": "R-3m", "property": "altermagnetism and spin splitting", "method": {"name": "r²SCAN+U (U = 3 eV on W)", "program": "dft", "known_error": "Its classing of a given order agreed with a second analysis for all 137 antiferromagnets in our tests, so it is as sure as the calculated order and structure."}, "notes": ["In the calculated order, spins are opposed in all of the W–W pairs at 7.30 Å and in none at 7.41 Å. The real crystal's pattern can be another.", "The values leave out spin–orbit coupling.", "The remaining notes are on the crystal's structure and ground state.", "The gap in r²SCAN+U may be too narrow, but a U on Mo or W can also open a gap in a crystal that is really a metal.", "The magnetic orders were compared without spin–orbit coupling, which is strong on W, and can change which is lowest.", "r²SCAN+U can choose the wrong magnetic order, or give one to a crystal that really has none.", "A U can give moments to a compound with one d electron that really has none, as it does the metal SrVO₃, and VO₂, whose ions really pair."], "caution": "The crystal's structure or ground state is in some doubt; see the notes after the results.", "values": {"is_altermagnet": false, "largest_spin_moment_within_a_sphere_μB": 0.46}, "structure": {"cell": {"a": 7.41, "c": 17.745}, "sites": [["Ba", "6c", 0, 0, 0.3284], ["Ta", "9d", 0.5, 0, 0.5], ["W", "3a", 0, 0, 0], ["O", "18h", 0.1229, 0.8771, 0.193], ["O", "18h", 0.1297, 0.8703, 0.9414]], "relaxed_in": "r²SCAN+U (U = 3 eV on W)", "starting_structure": "a calculated one from the Alexandria database"}, "ground_state": {"method": "r²SCAN+U", "program": "dft", "energy_above_hull_meV_per_atom": 107, "magnetic_order": "antiferromagnetic"}, "notes_on_the_results": {"notes": ["It isn't an altermagnet, since a translation takes one spin's atoms to the other's, which makes the two spins' bands the same at every k-point. None of the orders that were searched is one.", "The remaining notes are on the crystal's structure and ground state.", "The spins lie 7.3 Å or more apart and hardly couple, so they would be paramagnetic at all but the lowest temperatures.", "The ground state's band edges weren't searched for again with spin–orbit coupling, so its gap with that may be too wide."]}}